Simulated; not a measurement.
{"formula": "Tl2GaNp3O12", "space_group": "P-1", "property": "Bader charges", "method": {"name": "r²SCAN+U (U = 1 eV on Np), with Bader's analysis of the density", "program": "our DFT code", "known_error": "In our tests on over 100 crystals, our DFT code's and VASP's mean charges of an element differed by 0.01 e in the median, and by about 0.3 e at most, in perchlorates, where our DFT code's match a calculation with all the electrons."}, "notes": ["Sites are numbered by element in the order of the structure's list, and are given only where an element's atoms differ by 0.05 e or more.", "A Bader charge is not an oxidation state: in a salt it's usually smaller, and in an alloy it also counts how the atoms share the space.", "Our own script averages the atoms' charges, and gives any maximum of the density on a bond between two like atoms of a non-metal or metalloid to those atoms.", "The values leave out spin–orbit coupling.", "The remaining notes are on the crystal's structure and ground state.", "The ground state's moments on neptunium are the spins alone, without the orbital moments that spin–orbit coupling brings. The real moments on neptunium, and their order, may be quite different, or they may vanish.", "With spin–orbit coupling a gap in r²SCAN+U is usually too narrow, so it needn't be nearer the real one than the gap without.", "r²SCAN+U can choose the wrong magnetic order, or give one to a crystal that really has none.", "With a U, an order of the f orbitals can distort a crystal far more than it really does."], "structure": {"cell": {"a": 7.393, "b": 7.396, "c": 7.408, "alpha": 64.59, "beta": 64.54, "gamma": 64.26}, "sites": [["Tl", "2i", 0.4907, 0.683, 0.6943], ["Ga", "1a", 0, 0, 0], ["Np", "1b", 0, 0, 0.5], ["Np", "1c", 0, 0.5, 0], ["Np", "1d", 0.5, 0, 0], ["O", "2i", 0.0575, 0.7007, 0.0502], ["O", "2i", 0.0623, 0.0526, 0.6932], ["O", "2i", 0.0731, 0.705, 0.656], ["O", "2i", 0.299, 0.9366, 0.9453], ["O", "2i", 0.3091, 0.3383, 0.9383], ["O", "2i", 0.3342, 0.9491, 0.3055]], "relaxed_in": "r²SCAN+U (U = 1 eV on Np)", "starting_structure": "a calculated one from the Alexandria database"}, "values": {"mean_charges_e": {"Tl": 0.84, "Ga": 2.07, "Np": 2.91, "O": -1.04}, "charges_of_unlike_sites_e": {"Np1": 2.98, "Np2": 2.86, "Np3": 2.88, "O1": -1.05, "O2": -0.98, "O3": -0.99, "O4": -1.09, "O5": -1.08, "O6": -1.06}, "mean_basin_volumes_Å3": {"Tl": 35.4, "Ga": 6.9, "Np": 14.0, "O": 15.5}}, "ground_state": {"method": "r²SCAN+U", "program": "our DFT code", "energy_above_hull_meV_per_atom": 95, "magnetic_order": "ferrimagnetic"}, "notes_on_the_results": {"notes": ["The basins leave out 3% of the cell, where the density is under 0.001 electrons per bohr³.", "The remaining notes are on the crystal's structure and ground state.", "The crystal's relaxation began in space group R-3m with 18 atoms in the primitive cell, and didn't keep that symmetry."]}, "run_times": {"this_property": ["Our DFT code, r²SCAN+U single point with Bader charges (18 atoms, 144 k-points, spin-polarised): 2.5 min on 16 vCPUs (Intel Xeon)."]}}